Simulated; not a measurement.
{"formula": "PaPuGa6", "space_group": "P-6m2", "property": "plasma frequency and Fermi velocity", "method": {"name": "r²SCAN", "program": "The DFT code and BoltzTraP2 26.3.1", "known_error": "In our tests on 28 metals, its plasma frequencies missed the measured ones by 13% in the median and were mostly too high, most of all in the magnets Fe and FeSn, at 1.7 and 2.6 times the measured."}, "notes": ["BoltzTraP2 interpolated the bands from 720 irreducible k-points. The sums over the Fermi surface are at 300 K, without spin–orbit coupling. The plasma frequency is Drude's, unscreened. All electrons are taken to have one mean free path λ, which isn't calculated. Correlations that make electrons heavier are left out.", "In reality an actinide's 5f bands are much changed by spin–orbit coupling and by correlation, which are left out, so these figures are only a rough guide wherever those bands reach the Fermi level.", "These are the figures of the magnetic order that is given, and can change much with that order.", "The remaining notes are on the crystal's structure and ground state.", "Few compounds of Pa have been made, so a missing competing phase is likelier than usual.", "A partly filled 5f shell has several states in r²SCAN, and a calculation can end in one that is up to 0.1 eV per atom above the lowest, with another gap and another ranking of the magnetic orders. In our tests, r²SCAN's volumes for metals with moments on uranium, plutonium or americium ran from 6% too small to 15% too large.", "DFT can miss strong correlation in the 5f bands of protactinium and plutonium, so the real states at the Fermi level may be quite different.", "r²SCAN can give a metal moments that are too large, or that the real one lacks, and can choose the wrong order."], "caution": "The crystal's structure or ground state is in some doubt; see the notes after the results.", "structure": {"cell": {"a": 6.31, "c": 4.479}, "sites": [["Pa", "1a", 0, 0, 0], ["Pu", "1d", "1/3", "2/3", 0.5], ["Ga", "3j", 0.518, 0.482, 0], ["Ga", "3k", 0.811, 0.189, 0.5]], "relaxed_in": "r²SCAN", "starting_structure": "a calculated one from the Open Quantum Materials Database"}, "values": {"plasma_frequency_eV": 2.68, "rms_fermi_velocity_1e5_m_per_s": 3.14, "resistivity_times_mean_free_path_1e-16_ohm_m2": 25.0, "lowest_plasma_frequency_eV": 2.14, "highest_plasma_frequency_eV": 3.51, "resistivity_times_mean_free_path_along_best_axis_1e-16_ohm_m2": 16.9, "resistivity_times_mean_free_path_along_worst_axis_1e-16_ohm_m2": 32.9, "spin_polarisation_of_current_percent": -32}, "ground_state": {"method": "r²SCAN", "program": "dft", "energy_above_hull_meV_per_atom": 0, "magnetic_order": "ferrimagnetic"}, "notes_on_the_results": {"notes": ["The plasma frequency is 2.14 eV in the ab plane and 3.51 along c, with a root mean square of 2.68.", "The resistivity times λ is 32.9 × 10⁻¹⁶ Ω m² in the ab plane and 16.9 along c, with a harmonic mean of 25.0.", "The mean plasma frequency is 1.56 eV for the majority spin and 2.17 eV for the minority spin, which add in squares. In these sums the two spins have 0.32 and 0.22 states per eV and atom, with root-mean-square velocities of 2.39 and 3.98 × 10⁵ m/s. With one relaxation time, the current's spin polarisation is 32%, in favour of the minority spin.", "The remaining notes are on the crystal's structure and ground state.", "The ground state's moments on protactinium and plutonium are the spins alone, without the orbital moments that spin–orbit coupling brings. The real moments on protactinium and plutonium, and their order, may be quite different, and in many such metals they vanish.", "Spin–orbit coupling takes the ground state's density of states at the Fermi level from 0.56 to 0.83 per eV per atom. So large a change may come from a sharp peak, and is then unreliable."]}, "run_times": {"this_property": ["r²SCAN single point with band energies, 7 runs (8 atoms, 704 k-points, spin-polarised): from 30 s (bands at 60 k-points) to 2.4 min (bands at 720 k-points) on 16 vCPUs, summing to 11 min.", "BoltzTraP2, band interpolation and Boltzmann transport, 4 runs (8 atoms): from 6 s (12 bands, 60 irreducible k-points) to 10 s (13 bands, 720 irreducible k-points) on 4 vCPUs (AMD EPYC), summing to 32 s.", "Together these used 3.0 vCPU-hours."]}}